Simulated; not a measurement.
{"formula": "Y5Ga3", "space_group": "P4/ncc", "property": "a calculation that gave no result", "of": {"calculation": "the spins' linear response", "settings": {"transition": "Curie", "functional": "r2SCAN"}}, "method": {"name": "the spins' linear response, for the crystal as relaxed in r²SCAN", "program": "dft"}, "caution": "The crystal's structure or ground state is in some doubt; see the notes after the results.", "structure": {"origin_choice": 2, "cell": {"a": 7.644, "c": 14.175}, "sites": [["Y", "4c", 0.25, 0.25, 0.2363], ["Y", "16g", 0.0878, 0.5726, 0.3961], ["Ga", "4c", 0.25, 0.25, 0.0044], ["Ga", "8f", 0.1282, 0.8718, 0.25]], "relaxed_in": "r²SCAN", "starting_structure": "a measured one from the Crystallography Open Database"}, "ground_state": {"method": "r²SCAN", "program": "dft", "energy_above_hull_meV_per_atom": 10, "magnetic_order": "ferromagnetic", "kind_of_order_is_decided_in_this_method": false}, "notes_on_the_results": {"notes": ["The calculation in r²SCAN gave no ordering temperature. The response couldn't be completed, as happens where a moment dies on the finer mesh or the state is unstable, so there are no values.", "The remaining notes are on the crystal's structure and ground state.", "The magnetic order is undecided, since the lowest states are too close to rank with confidence. DFT often gives a metal weak moments that the real one lacks, so this one's may not be real."]}, "run_times": {"this_calculation": ["r²SCAN single point (32 atoms, 18 k-points, spin-polarised, light settings): 83 s on 4 vCPUs (Intel Xeon).", "r²SCAN single point with exchange couplings, stopped by an error (32 atoms, 128 k-points, spin-polarised): 6.8 min on 32 vCPUs (Intel Xeon).", "Together these used 3.7 vCPU-hours."]}}